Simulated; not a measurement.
{"formula": "RbK2CrF8", "space_group": "P2/m", "property": "orbital make-up of the electronic states", "method": {"name": "r²SCAN+U (U = 1 eV on Cr), with Löwdin's projections of the states", "program": "our DFT code", "known_error": "In our tests on eleven compounds of Cr to Ni, VASP's U, which acts on other orbitals than our DFT code's, gave the d states 1 to 9 points more of the valence edge, in one made the lowest empty state another band's, and moved the d states' centre up by up to 0.4 eV and the anion's p down by up to 0.6 in the five where those were compared, while another choice of orbitals often changes a share by 10 to 60% of itself."}, "notes": ["Our DFT code projects the states on free atoms' orbitals, made orthogonal by Löwdin's method, and our own script averages over energy, so counts and shares are approximate.", "A shell's centre is the mean energy of the middle 80% of its filled states, over all its element's atoms, and its marks are the means around their 10% and 90% points. Its count includes its share of the bonds, so a formally empty shell has one too.", "What a shell has below the lowest energy that is counted, as in the 2s bands of N, O and F, is left out, so its count can be short.", "Energies are from the valence-band top, and states are counted down to −12 eV, or −17 for Rb 4p and K 3p. A shell may have gaps between its marks, so its centre is a mean and needn't be a level. Weight in a distant band can pull a mark far out, and the centre too.", "The U lowers the filled states of the shell that it acts on and raises the empty ones, so these figures depend on its size.", "The shares of the highest filled and the lowest empty state are means over any states that are degenerate with them. Those within 0.3 eV can differ, since a flatter band nearby can outweigh that state.", "The rest of the states lies in shells that aren't named, such as most elements' outer s, or in no orbital, as between the atoms. Most metals' empty p shells aren't projected on, so their neighbours' counts and shares take in part of that weight.", "These states are calculated without spin–orbit coupling, which would split Rb 4p.", "The remaining notes are on the crystal's structure and ground state.", "In our tests on five chlorides and bromides, the gap in r²SCAN with a U was up to 1.5 eV too narrow. We have tested no fluoride, whose gap may be several eV too narrow.", "r²SCAN+U can choose the wrong magnetic order, or give one to a crystal that really has none."], "caution": "The crystal's structure or ground state is in some doubt; see the notes after the results.", "values": {"filled_shells": {"Rb 4p": {"electrons_per_atom": 6.0, "centre_eV": -8.13, "lower_mark_eV": -8.2, "upper_mark_eV": -8.1}, "K 3p": {"electrons_per_atom": 6.0, "centre_eV": -10.27, "lower_mark_eV": -10.4, "upper_mark_eV": -10.1}, "Cr 3d": {"electrons_per_atom": 3.7, "centre_eV": -3.22, "lower_mark_eV": -4.9, "upper_mark_eV": 0.0}, "F 2p": {"electrons_per_atom": 5.6, "centre_eV": -2.65, "lower_mark_eV": -4.5, "upper_mark_eV": -1.5}}, "shares_within_0.3_eV_of_the_valence_band_top_percent": {"Cr 3d": 53, "F 2p": 42, "the rest": 5}, "shares_within_0.3_eV_of_the_conduction_band_bottom_percent": {"F 2p": 62, "Cr 3d": 35, "the rest": 3}, "shares_of_the_highest_filled_state_percent": {"Cr 3d": 53, "F 2p": 43, "the rest": 4}, "shares_of_the_lowest_empty_state_percent": {"Cr 3d": 70, "F 2p": 25, "the rest": 5}, "other_spins_edge_below_the_valence_band_top_eV": 1.28, "other_spins_edge_above_the_conduction_band_bottom_eV": 0.03, "top_and_bottom_have_opposite_spins": false}, "structure": {"cell": {"a": 4.716, "b": 5.438, "c": 7.862, "beta": 103.82}, "sites": [["Rb", "1a", 0, 0, 0], ["K", "2n", 0.3892, 0.5, 0.6914], ["Cr", "1c", 0, 0, 0.5], ["F", "2m", 0.3076, 0, 0.7006], ["F", "2n", 0.2873, 0.5, 0.9974], ["F", "4o", 0.17, 0.2373, 0.3964]], "relaxed_in": "r²SCAN+U (U = 1 eV on Cr)", "starting_structure": "a calculated one from the Alexandria database"}, "ground_state": {"method": "r²SCAN+U", "program": "our DFT code", "energy_above_hull_meV_per_atom": 24, "magnetic_order": "ferrimagnetic", "kind_of_order_is_decided_in_this_method": false}, "notes_on_the_results": {"notes": ["The highest energy at which Rb 4p holds most of the states is −8.03 eV, and the next band begins 2.80 eV above that. The highest energy at which K 3p holds most of the states is −10.03 eV, and the next band begins 1.75 eV above that.", "The remaining notes are on the crystal's structure and ground state.", "The crystal's relaxation began in space group P-1 with 12 atoms in the primitive cell, and ended within 0.03 Å of the higher symmetry of space group P2/m.", "The magnetic order is undecided, since the orders that were compared may have ended in different structures or states.", "The electrons with a U may settle in several states, and this is the lowest that a search found in this cell."]}, "run_times": {"this_property": ["Our DFT code, r²SCAN+U single point with density of states (24 atoms, 4×4×4 k-mesh, 8×8×8 k-mesh for the density of states, spin-polarised): 16 min on 16 vCPUs (Intel Xeon)."]}}